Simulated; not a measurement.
{"formula": "Cs3Sn2Br5Cl2", "space_group": "I4/mmm", "property": "spin–orbit splittings at the band edges", "method": {"name": "r²SCAN with spin–orbit coupling", "program": "dft", "known_error": "In our tests on 11 semiconductors with no atom heavier than tellurium, r²SCAN's split-off energies were typically 5% under the measured ones (in Carrier and Wei, arXiv:cond-mat/0403409), while its gaps are usually too narrow, and its spin splittings have had only one test against measurement (Sakano et al., arXiv:1205.3005)."}, "notes": ["The bands, and so the gap, were made self-consistent with spin–orbit coupling, with no atom moved.", "The crystal has an inversion, which with time reversal keeps every level twofold, so no band's spins are split.", "Coordinates of k are in the reciprocal axes of the conventional cell.", "The remaining notes are on the crystal's structure and ground state.", "With spin–orbit coupling a gap in r²SCAN+rVV10 is usually too narrow, so it needn't be nearer the real one than the gap without."], "caution": "The crystal's structure or ground state is in some doubt; see the notes after the results.", "structure": {"cell": {"a": 5.774, "c": 28.54}, "sites": [["Cs", "2a", 0, 0, 0], ["Cs", "4e", 0, 0, 0.1827], ["Sn", "4e", 0, 0, 0.3962], ["Br", "2b", 0, 0, 0.5], ["Br", "8g", 0, 0.5, 0.0994], ["Cl", "4e", 0, 0, 0.3008]], "relaxed_in": "r²SCAN+rVV10", "starting_structure": "a calculated one from the Alexandria database"}, "values": {"r²SCAN_gap_without_the_coupling_eV": 1.02, "r²SCAN_gap_with_the_coupling_eV": 0.82, "valence_top_at": "zone-boundary point k = (0.5, 0.5, 0)", "conduction_bottom_at": "zone-boundary point k = (0.5, 0.5, 0)", "valence_spin_splitting_meV": 0, "valence_spin_splitting_coefficient_α_eV_Å": 0, "conduction_spin_splitting_meV": 0, "conduction_spin_splitting_coefficient_α_eV_Å": 0}, "ground_state": {"method": "r²SCAN+rVV10", "program": "dft", "energy_above_hull_meV_per_atom": 28, "magnetic_order": "none"}, "notes_on_the_results": {"notes": ["Without the coupling, neither edge is a threefold level that lies clear of the other bands, so no split-off energy is given.", "The remaining notes are on the crystal's structure and ground state.", "At its size, the gap in r²SCAN+rVV10 is typically 20 to 40% too narrow, by our tests, and can be under half the real one."]}, "run_times": {"this_property": ["r²SCAN single point, 2 runs (12 atoms): 11 s (25 k-points) and 31 s (100 k-points) on 4 vCPUs (Intel Xeon).", "r²SCAN single point with band energies, 3 runs (12 atoms, 25 k-points): from 10 s (bands at 8 k-points) to 19 s (bands at 26 k-points) on 4 vCPUs (Intel Xeon), summing to 43 s.", "r²SCAN+SOC single point with band energies (12 atoms, 25 k-points, with a search for the band edges over many further k-points): 6 s on 16 vCPUs (AMD EPYC).", "Together these used 7.3 vCPU-minutes."]}}